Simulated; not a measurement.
{"film": "amorphous In–Ga oxide (In:Ga = 3:1)", "defect": "one added H", "method": "Plane-wave PAW DFT in VASP 6.6.1, with the potentials In_d, Ga_d_GW, Zn, O and H, at 450 eV, in a periodic amorphous cell of about 72 metal atoms, made self-consistent at the one k-point (¼, ¼, ¼). Each run begins with a rough one in PBEsol, which in a charged cell gives a BRMIX warning, as it starts from neutral atoms. Every run is a single point at a structure that r²SCAN relaxed in our DFT code, in a cell that a learned potential had quenched. A defect's structure is a minimum from a search about one site. It needn't be the lowest there, nor its charge the stable one. The cell has one defect for about 100 O, and a uniform background cancels any charge. Its O are matched to the perfect film's by the least movement, which also names any vacant site, and a distance from the defect is from the nearest of that site and its H. r²SCAN and LAK are meta-GGAs, and HSE06 is a screened hybrid. A shift is a core electron's binding energy, as XPS sees it, less its element's mean in the perfect cell. An initial-state shift has no hole, and is that of the depth of r²SCAN's 1s level, for the metals too. A shift with the hole comes from the cost in total energy of taking an electron from one atom's O 1s, In 3d, Ga 2p or Zn 2p shell and out of the cell, while the valence electrons relax, without spin, and the atoms and the other core electrons are held. That cost less the 1s level's depth is set against its mean over eight O, or two atoms of that metal, drawn at random from the perfect cell, and the difference is added to the initial-state shift. A defect's cell is aligned with the perfect one on the levels of the half of the atoms that lie furthest from the defect. The atoms described are any hydroxyl's O, the nearest metal to any H on metal and, where electrons are trapped, the nearby metal or pair of metals whose spheres gain most s electrons in r²SCAN. Beside an H, those must also match the metals that hold the electrons in our DFT code. If that leaves no O or no metal, the most changed one is added, which is that within 4 Å whose 1s level the defect moves most, up or down. In, Ga and Zn count as bonded to O within 2.65, 2.35 and 2.5 Å, and to H within 2.45, 2.2 and 2.25, and H to O within 1.3.", "film's_making": "The film is modelled by 8 cubic, periodic and stoichiometric cells of 180 atoms, with no surface and no hydrogen of their own. A learned potential cooled each from a melt, at 10 K/ps from 1,900 to 700 K, at no pressure. r²SCAN relaxed the cells to zero pressure, though a cube keeps a shear stress of about 1 GPa, and aged them: it put a vacancy (neutral, and +2) or a proton at each O, or a hydride beside each metal atom, relaxed, undid that and relaxed again, and kept any form that was over 0.04 eV lower with no O–O or metal–metal bond. A wider search can still find lower ones. A sputtered or ALD film isn't made so, and its structure may differ.", "known_errors": "An initial-state shift can have the wrong sign beside a defect: in our first 450 or so defects, r²SCAN's hole added 0.4 to 1.0 eV at a hydroxyl, and took 0.3 to 1.0 eV from a metal with trapped electrons, 0.2 ± 0.1 from a hydride's metal and 0.1 ± 0.2 from an O beside a vacancy. Beside a charged defect that was alone, with no free carriers, the shifts would be roughly 0.2 eV higher for each positive charge and lower for each negative one, which can be 100% of them, and that isn't added. The few drawn atoms leave the zero of the shifts with a hole unsure by about 0.04 eV, or 8% of a shift of 0.5 eV. In five defects' cells, a cutoff of 600 eV or four k-points moved r²SCAN's shifts by at most 0.01 eV, or 2% of their mean size. Between gases, such shifts were within about 5% of those of PySCF with all electrons, though each metal had only two or three gases. No larger cell was tried, and no second code has repeated a film.", "lab_check": "Against hydroxyls' measured O 1s shifts in eight crystalline hydroxides and oxyhydroxides, r²SCAN's were 14% (0.16 eV) off on average, mostly too small, which passes our bar of 25%. LAK's and HSE06's were 12% off. In amorphous InGaZnO₄, ZnGa₂O₄ and ZnAl₂O₄, seven separations of O 1s from a metal's line, less the same in that metal's own oxide, were 92% (0.23 eV) off in r²SCAN, which misses that bar, though the sources themselves scatter by 0.1 to 0.3 eV. The shifts of metal–metal bonds in GaSe and InSe had the right sign and were 33% too small, but are too few for a test. No shift at a vacancy or a hydride was checked.", "series": "XPS shifts: added H atoms in amorphous In–Ga oxide (In:Ga = 3:1)", "cell": {"name": "cell 5, site 76", "atoms_with_no_defect": "In54 Ga18 O108", "side_Å": 13.21, "film's_density_g/cm³": 6.51}, "charge": "−1", "hydrogen_is": "a hydroxyl", "atoms_within_4_Å_of_the_defect_or_described_below,_by_their_numbers_in_this_cell,_xyz_in_Å": "H 180: 0.00 0.00 0.00; O 124: -0.93 -0.25 -0.25; O 110: 1.40 0.83 0.15; Ga 68: -0.68 -0.83 -2.02; Ga 59: 0.38 2.03 1.15; O 76: 1.09 -0.46 -2.46; In 3: -2.20 -1.32 1.14; O 83: -0.15 0.94 2.63; O 160: -0.37 -1.97 2.10; O 101: -1.19 2.70 0.08; In 21: 2.86 -0.63 0.63; O 177: -0.30 -2.66 -1.36; In 16: 2.08 1.42 -1.80; O 80: -1.51 0.93 -2.56; In 34: -2.76 1.51 -0.95; O 88: 2.17 -2.50 0.03; Ga 71: 0.62 -0.61 3.32; O 87: -3.41 0.20 0.49; O 134: 2.25 -1.16 2.60; O 82: 0.75 3.07 -2.10; In 50: 0.65 -3.58 1.09; O 163: -2.93 -2.53 -0.46; O 155: 3.73 0.16 -1.20; In 9: 1.62 -2.88 -2.11", "about_this_form": ["In r²SCAN this form's highest filled level lies over the conduction edge or within 0.3 eV of it, so in a larger cell the band may take its electrons.", "Its H is bonded as at charge +1, and metals nearby trap the two further electrons. Except in Ga-rich films with no In, such forms nearly always lie over their site's form at +1 in HSE06, even with the Fermi level at the conduction edge."], "atoms": [{"line": "O 1s of atom 124", "is": "a hydroxyl's O", "neighbours_(and_how_many_O_each_metal_has)": "Ga at 1.88 Å (5 O), In at 2.16 Å (6 O), In at 2.63 Å (6 O); H at 0.991 Å", "from_the_defect_Å": 0.99, "in_the_perfect_film": "Ga at 1.84 Å (4 O), Ga at 1.87 Å (5 O), In at 2.15 Å (6 O)", "moved_from_there_Å": 0.12, "initial-state_shift_in_r²SCAN_eV": 0.23, "of_which_the_change_from_the_perfect_film_eV": 0.38, "shift_with_the_hole_eV": {"r²SCAN": 1.02, "LAK": 1.11, "HSE06": 0.99}}, {"line": "Ga 2p of atom 59", "is": "a metal with a share of the trapped electrons", "neighbours": "O at 1.86, 1.92 and 2.02 Å; nearest metal In at 2.68 Å", "from_the_defect_Å": 2.37, "in_the_perfect_film": "O at 1.82, 1.84, 1.87 and 1.90 Å; nearest metal Ga at 3.28 Å", "moved_from_there_Å": 1.05, "s_electrons_gained_in_r²SCAN": 0.14, "initial-state_shift_in_r²SCAN_eV": 0.18, "of_which_the_change_from_the_perfect_film_eV": 0.07, "shift_with_the_hole_eV": {"r²SCAN": -0.64, "LAK": -0.74, "HSE06": -0.78}}], "other_atoms_within_4_Å": {"columns": "the atom (and its neighbours), its distance from the defect in Å, its initial-state shift in r²SCAN, and the change in that from the perfect film, in eV", "rows": ["O 110 (In2Ga) 1.64 0.17 0.13", "Ga 68 (5 O) 2.29 -0.30 0.01", "O 76 (In3Ga) 2.74 0.01 0.05", "In 3 (6 O) 2.80 -0.31 0.05", "O 83 (InGa2) 2.80 0.11 -0.24", "O 160 (In3Ga) 2.90 0.36 0.06", "O 101 (In2Ga2) 2.95 0.56 -0.11", "In 21 (5 O) 3.00 0.00 0.03", "O 177 (In2Ga, was In3Ga) 3.00 -0.42 -0.17", "In 16 (6 O) 3.10 -0.05 0.18", "O 80 (In3Ga) 3.11 -0.13 0.01", "In 34 (6 O) 3.28 0.04 -0.05", "O 88 (In4) 3.31 0.26 0.10", "Ga 71 (5 O) 3.44 0.22 -0.02", "O 87 (In3) 3.45 -0.51 -0.02", "O 134 (InGa2) 3.63 0.47 0.02", "O 82 (In3Ga) 3.79 0.12 -0.02", "In 50 (5 O, was 6 O) 3.80 0.59 0.04", "O 163 (In2Ga) 3.90 -0.58 -0.05", "O 155 (In3Ga) 3.92 0.10 0.06", "In 9 (6 O) 3.92 -0.04 -0.03"]}, "initial-state_shifts_in_r²SCAN_of_the_cell's_107_O_other_than_a_hydroxyl's": {"mean_change_from_the_perfect_film_of_the_13_within_4_Å_eV": -0.01, "greatest_eV": {"here": 0.96, "at_the_same_sites_in_the_perfect_film": 0.95}, "number_over_+0.8_eV": {"here": 1, "at_the_same_sites_in_the_perfect_film": 1}}, "rough_addition_to_the_shifts_beside_the_defect_if_it_were_alone,_with_no_background_or_free_carriers,_as_a_point_charge_in_the_film's_calculated_static_permittivity_eV": -0.17, "mean_seconds_for_one_hole_on_16_vCPUs,_with_the_last_two_starting_from_r²SCAN's_orbitals": {"the start in PBEsol": 296, "r²SCAN": 486, "LAK": 857, "HSE06": 2548}, "run_times": ["r²SCAN ground state, with core levels and field gradients, in VASP, 2 runs (180 to 181 atoms): 562 to 660 s each on 16 vCPUs (AMD EPYC, Intel Xeon).", "single points with a core hole in r²SCAN, then LAK, then HSE06, in VASP, 2 runs (181 atoms): 3,993 to 4,386 s each on 16 vCPUs (AMD EPYC, Intel Xeon).", "LAK ground state, with core levels and field gradients, in VASP (181 atoms): 895 s on 16 vCPUs (AMD EPYC).", "HSE06 ground state, with core levels and field gradients, in VASP (181 atoms): 4,275 s on 16 vCPUs (AMD EPYC)."]}